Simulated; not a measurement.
{"series": "A molecule parts over two of the surface's atoms (the etchant: HCl; the proton's relay: none; the earlier steps: 1 × HCl on one cation; the atoms to which its halves are drawn: a cation and O)", "what_changes": "the surface and its site", "about": "These values are gathered from the members' own records, and the series may have further members that aren't given here. A pair of members is compared in the methods that have both. The methods disagree on it if two put it in opposite orders, each by more than any stated margin, and it's otherwise too close to tell if one is within that margin. Signs are counted likewise. A percentage is null where the mean size is within the margin. Agreement between methods doesn't show that they're right.", "quantities": [{"quantity": "the barrier from the lowest earlier minimum on the surface to the saddle, in eV", "methods_and_checks": ["Plane-wave PAW DFT on slabs in the DFT code, with no zero-point terms. A learned potential proposed the structures, r²SCAN+rVV10 converged them, and any other method is a single point on those. This sort of step hasn't been checked against measurements. Where 17 saddles from the same search were set against experiments, mostly for small molecules on silicon and metals, r²SCAN+rVV10's energy from the gas was off by 0.38 eV on average (70% of their mean size), and too low in 16. RPBE has no dispersion term, so can put a state that dispersion binds, as it does a large adsorbed molecule, far too high. The methods' agreement is therefore also counted without it."], "members": [{"member": "bare amorphous HfO₂; Hf and O", "note": "No stable product was found. It's at Hf79, which its earlier steps chose, so other members may be at other sites of the glass."}, {"member": "bare anatase TiO₂(001); Ti and O", "note": "The reacting atom loses a halogen on the way, so the path doesn't end in the named product. Its path starts after some of the surface's atoms have changed their bonds, whose barrier wasn't calculated."}, {"member": "bare anatase TiO₂(101); Ti and O", "note": "The reacting atom loses a halogen on the way, so the path doesn't end in the named product. Its path starts after some of the surface's atoms have changed their bonds, whose barrier wasn't calculated."}, {"member": "bare monoclinic HfO₂(-111); Hf and O", "note": "The reacting atom loses a halogen on the way, so the path doesn't end in the named product. On its path the gas has already split at other atoms by the path's start, at -1.18 eV in r²SCAN+rVV10, and the way on to the named cation is uphill. In its path's product the new halogen also bridges to a second cation, Hf98."}, {"member": "bare monoclinic HfO₂(001); Hf and O", "note": "In its path's product the new halogen also bridges to a second cation, Hf83. Its path leads to *HfCl–Cl + H (on 1 O), in a form 0.67 eV above the lowest product found in r²SCAN+rVV10. The barrier to that one wasn't calculated.", "r²SCAN+rVV10": 0.05, "HSE06-D3(BJ)": 0.09, "rev-vdW-DF2": 0.09, "RPBE": 0.28, "ωB97M-V": 0.13}, {"member": "bare monoclinic ZrO₂(-111); Zr and O", "note": "The path rises with no saddle. In its path's product the new halogen lies nearer to a second cation, Zr98."}, {"member": "bare rutile TiO₂(110); Ti and O", "note": "No path was found."}, {"member": "bare tetragonal SrTiO₃(001), TiO₂-ended; Ti and O", "note": "The reacting atom loses a halogen on the way, so the path doesn't end in the named product. Its path starts after some of the surface's atoms have changed their bonds, whose barrier wasn't calculated."}, {"member": "bare α-Al₂O₃(0001); Al and O", "note": "Its own record lists a doubt.", "r²SCAN+rVV10": 0.81, "HSE06-D3(BJ)": 0.8, "rev-vdW-DF2": 0.79, "RPBE": 0.87, "ωB97M-V": 0.83}], "agreement": {"margin": 0.03, "all methods but RPBE": {"on_each_member's_sign": {"agree": 2, "disagree": 0}, "on_each_pair's_order": {"agree": 1, "disagree": 0}}, "all methods": {"on_each_member's_sign": {"agree": 2, "disagree": 0}, "on_each_pair's_order": {"agree": 1, "disagree": 0}}, "HSE06-D3(BJ) against r²SCAN+rVV10": {"on_each_member's_sign": {"agree": 2, "disagree": 0}, "on_each_pair's_order": {"agree": 1, "disagree": 0}, "mean_difference": 0.015, "mean_absolute_difference_as_percent_of_the_mean_size": 5.8, "mean_absolute_difference_in_changes_between_members_as_percent_of_their_mean_size": 6.6}, "rev-vdW-DF2 against r²SCAN+rVV10": {"on_each_member's_sign": {"agree": 2, "disagree": 0}, "on_each_pair's_order": {"agree": 1, "disagree": 0}, "mean_difference": 0.01, "mean_absolute_difference_as_percent_of_the_mean_size": 7.0, "mean_absolute_difference_in_changes_between_members_as_percent_of_their_mean_size": 7.9}, "ωB97M-V against r²SCAN+rVV10": {"on_each_member's_sign": {"agree": 2, "disagree": 0}, "on_each_pair's_order": {"agree": 1, "disagree": 0}, "mean_difference": 0.05, "mean_absolute_difference_as_percent_of_the_mean_size": 11.6, "mean_absolute_difference_in_changes_between_members_as_percent_of_their_mean_size": 7.9}, "RPBE against r²SCAN+rVV10": {"on_each_member's_sign": {"agree": 2, "disagree": 0}, "on_each_pair's_order": {"agree": 1, "disagree": 0}, "mean_difference": 0.145, "mean_absolute_difference_as_percent_of_the_mean_size": 33.7, "mean_absolute_difference_in_changes_between_members_as_percent_of_their_mean_size": 22.4}}}, {"quantity": "the largest rise on the whole way from the reactants to the products, any desorption included, in eV", "methods_and_checks": ["Plane-wave PAW DFT on slabs in the DFT code, with no zero-point terms. A learned potential proposed the structures, r²SCAN+rVV10 converged them, and any other method is a single point on those. This sort of step hasn't been checked against measurements. Where 17 saddles from the same search were set against experiments, mostly for small molecules on silicon and metals, r²SCAN+rVV10's energy from the gas was off by 0.38 eV on average (70% of their mean size), and too low in 16. RPBE has no dispersion term, so can put a state that dispersion binds, as it does a large adsorbed molecule, far too high. The methods' agreement is therefore also counted without it."], "members": [{"member": "bare amorphous HfO₂; Hf and O", "note": "No stable product was found. It's at Hf79, which its earlier steps chose, so other members may be at other sites of the glass."}, {"member": "bare anatase TiO₂(001); Ti and O", "note": "The reacting atom loses a halogen on the way, so the path doesn't end in the named product. Its path starts after some of the surface's atoms have changed their bonds, whose barrier wasn't calculated."}, {"member": "bare anatase TiO₂(101); Ti and O", "note": "The reacting atom loses a halogen on the way, so the path doesn't end in the named product. Its path starts after some of the surface's atoms have changed their bonds, whose barrier wasn't calculated."}, {"member": "bare monoclinic HfO₂(-111); Hf and O", "note": "The reacting atom loses a halogen on the way, so the path doesn't end in the named product. On its path the gas has already split at other atoms by the path's start, at -1.18 eV in r²SCAN+rVV10, and the way on to the named cation is uphill. In its path's product the new halogen also bridges to a second cation, Hf98."}, {"member": "bare monoclinic HfO₂(001); Hf and O", "note": "In its path's product the new halogen also bridges to a second cation, Hf83. Its path leads to *HfCl–Cl + H (on 1 O), in a form 0.67 eV above the lowest product found in r²SCAN+rVV10. The barrier to that one wasn't calculated.", "r²SCAN+rVV10": 0.05, "HSE06-D3(BJ)": 0.09, "rev-vdW-DF2": 0.09, "RPBE": 0.46, "ωB97M-V": 0.13}, {"member": "bare monoclinic ZrO₂(-111); Zr and O", "note": "No saddle was found. Its own record lists a doubt. Its path starts with one bond already parted, for which no saddle was located. In its path's product the new halogen lies nearer to a second cation, Zr98.", "r²SCAN+rVV10": 0.29, "HSE06-D3(BJ)": 0.37, "rev-vdW-DF2": 0.32, "RPBE": 0.62, "ωB97M-V": 0.25}, {"member": "bare rutile TiO₂(110); Ti and O", "note": "No path was found."}, {"member": "bare tetragonal SrTiO₃(001), TiO₂-ended; Ti and O", "note": "The reacting atom loses a halogen on the way, so the path doesn't end in the named product. Its path starts after some of the surface's atoms have changed their bonds, whose barrier wasn't calculated."}, {"member": "bare α-Al₂O₃(0001); Al and O", "note": "Its own record lists a doubt.", "r²SCAN+rVV10": 0.81, "HSE06-D3(BJ)": 0.8, "rev-vdW-DF2": 0.79, "RPBE": 0.87, "ωB97M-V": 0.83}], "agreement": {"margin": 0.03, "all methods but RPBE": {"on_each_member's_sign": {"agree": 3, "disagree": 0}, "on_each_pair's_order": {"agree": 3, "disagree": 0}}, "all methods": {"on_each_member's_sign": {"agree": 3, "disagree": 0}, "on_each_pair's_order": {"agree": 3, "disagree": 0}}, "HSE06-D3(BJ) against r²SCAN+rVV10": {"on_each_member's_sign": {"agree": 3, "disagree": 0}, "on_each_pair's_order": {"agree": 3, "disagree": 0}, "mean_difference": 0.0367, "mean_absolute_difference_as_percent_of_the_mean_size": 11.3, "mean_absolute_difference_in_changes_between_members_as_percent_of_their_mean_size": 11.8}, "rev-vdW-DF2 against r²SCAN+rVV10": {"on_each_member's_sign": {"agree": 3, "disagree": 0}, "on_each_pair's_order": {"agree": 3, "disagree": 0}, "mean_difference": 0.0167, "mean_absolute_difference_as_percent_of_the_mean_size": 7.8, "mean_absolute_difference_in_changes_between_members_as_percent_of_their_mean_size": 7.9}, "ωB97M-V against r²SCAN+rVV10": {"on_each_member's_sign": {"agree": 3, "disagree": 0}, "on_each_pair's_order": {"agree": 3, "disagree": 0}, "mean_difference": 0.02, "mean_absolute_difference_as_percent_of_the_mean_size": 12.2, "mean_absolute_difference_in_changes_between_members_as_percent_of_their_mean_size": 15.8}, "RPBE against r²SCAN+rVV10": {"on_each_member's_sign": {"agree": 3, "disagree": 0}, "on_each_pair's_order": {"agree": 3, "disagree": 0}, "mean_difference": 0.267, "mean_absolute_difference_as_percent_of_the_mean_size": 69.6, "mean_absolute_difference_in_changes_between_members_as_percent_of_their_mean_size": 46.1}}}, {"quantity": "the saddle's energy from the gas, in eV", "methods_and_checks": ["Plane-wave PAW DFT on slabs in the DFT code, with no zero-point terms. A learned potential proposed the structures, r²SCAN+rVV10 converged them, and any other method is a single point on those. This sort of step hasn't been checked against measurements. Where 17 saddles from the same search were set against experiments, mostly for small molecules on silicon and metals, r²SCAN+rVV10's energy from the gas was off by 0.38 eV on average (70% of their mean size), and too low in 16. RPBE has no dispersion term, so can put a state that dispersion binds, as it does a large adsorbed molecule, far too high. The methods' agreement is therefore also counted without it."], "members": [{"member": "bare amorphous HfO₂; Hf and O", "note": "No stable product was found. It's at Hf79, which its earlier steps chose, so other members may be at other sites of the glass."}, {"member": "bare anatase TiO₂(001); Ti and O", "note": "The reacting atom loses a halogen on the way, so the path doesn't end in the named product. Its path starts after some of the surface's atoms have changed their bonds, whose barrier wasn't calculated."}, {"member": "bare anatase TiO₂(101); Ti and O", "note": "The reacting atom loses a halogen on the way, so the path doesn't end in the named product. Its path starts after some of the surface's atoms have changed their bonds, whose barrier wasn't calculated."}, {"member": "bare monoclinic HfO₂(-111); Hf and O", "note": "The reacting atom loses a halogen on the way, so the path doesn't end in the named product. On its path the gas has already split at other atoms by the path's start, at -1.18 eV in r²SCAN+rVV10, and the way on to the named cation is uphill. In its path's product the new halogen also bridges to a second cation, Hf98."}, {"member": "bare monoclinic HfO₂(001); Hf and O", "note": "In its path's product the new halogen also bridges to a second cation, Hf83. Its path leads to *HfCl–Cl + H (on 1 O), in a form 0.67 eV above the lowest product found in r²SCAN+rVV10. The barrier to that one wasn't calculated.", "r²SCAN+rVV10": -0.25, "HSE06-D3(BJ)": -0.21, "rev-vdW-DF2": -0.12, "RPBE": 0.46, "ωB97M-V": -0.17}, {"member": "bare monoclinic ZrO₂(-111); Zr and O", "note": "The path rises with no saddle. In its path's product the new halogen lies nearer to a second cation, Zr98."}, {"member": "bare rutile TiO₂(110); Ti and O", "note": "No path was found."}, {"member": "bare tetragonal SrTiO₃(001), TiO₂-ended; Ti and O", "note": "The reacting atom loses a halogen on the way, so the path doesn't end in the named product. Its path starts after some of the surface's atoms have changed their bonds, whose barrier wasn't calculated."}, {"member": "bare α-Al₂O₃(0001); Al and O", "note": "Its own record lists a doubt.", "r²SCAN+rVV10": -0.1, "HSE06-D3(BJ)": -0.12, "rev-vdW-DF2": -0.03, "RPBE": 0.41, "ωB97M-V": 0.03}], "agreement": {"margin": 0.03, "all methods but RPBE": {"on_each_member's_sign": {"agree": 1, "disagree": 0, "too_close_to_tell": 1}, "on_each_pair's_order": {"agree": 1, "disagree": 0}}, "all methods": {"on_each_member's_sign": {"agree": 0, "disagree": 2}, "on_each_pair's_order": {"agree": 0, "disagree": 1}}, "HSE06-D3(BJ) against r²SCAN+rVV10": {"on_each_member's_sign": {"agree": 2, "disagree": 0}, "on_each_pair's_order": {"agree": 1, "disagree": 0}, "mean_difference": 0.01, "mean_absolute_difference_as_percent_of_the_mean_size": 17.1, "mean_absolute_difference_in_changes_between_members_as_percent_of_their_mean_size": 40.0}, "rev-vdW-DF2 against r²SCAN+rVV10": {"on_each_member's_sign": {"agree": 1, "disagree": 0, "too_close_to_tell": 1}, "on_each_pair's_order": {"agree": 1, "disagree": 0}, "mean_difference": 0.1, "mean_absolute_difference_as_percent_of_the_mean_size": 57.1, "mean_absolute_difference_in_changes_between_members_as_percent_of_their_mean_size": 40.0}, "ωB97M-V against r²SCAN+rVV10": {"on_each_member's_sign": {"agree": 1, "disagree": 0, "too_close_to_tell": 1}, "on_each_pair's_order": {"agree": 1, "disagree": 0}, "mean_difference": 0.105, "mean_absolute_difference_as_percent_of_the_mean_size": 60.0, "mean_absolute_difference_in_changes_between_members_as_percent_of_their_mean_size": 33.3}, "RPBE against r²SCAN+rVV10": {"on_each_member's_sign": {"agree": 0, "disagree": 2}, "on_each_pair's_order": {"agree": 0, "disagree": 1}, "mean_difference": 0.61, "mean_absolute_difference_as_percent_of_the_mean_size": 348.6, "mean_absolute_difference_in_changes_between_members_as_percent_of_their_mean_size": 133.3}}}, {"quantity": "the adsorption energy, in eV", "methods_and_checks": ["Plane-wave PAW DFT on slabs in the DFT code, with no zero-point terms. A learned potential proposed the structures, r²SCAN+rVV10 converged them, and any other method is a single point on those. This sort of step hasn't been checked against measurements. Where 17 saddles from the same search were set against experiments, mostly for small molecules on silicon and metals, r²SCAN+rVV10's energy from the gas was off by 0.38 eV on average (70% of their mean size), and too low in 16. RPBE has no dispersion term, so can put a state that dispersion binds, as it does a large adsorbed molecule, far too high. The methods' agreement is therefore also counted without it."], "members": [{"member": "bare amorphous HfO₂; Hf and O", "note": "Its own record lists a doubt. It's at Hf79, which its earlier steps chose, so other members may be at other sites of the glass.", "r²SCAN+rVV10": -0.62, "HSE06-D3(BJ)": -0.63, "rev-vdW-DF2": -0.51, "RPBE": 0.05, "ωB97M-V": -0.59}, {"member": "bare anatase TiO₂(001); Ti and O", "note": "Its own record lists a doubt. Its path starts after some of the surface's atoms have changed their bonds, whose barrier wasn't calculated.", "r²SCAN+rVV10": -0.53, "HSE06-D3(BJ)": -0.54, "rev-vdW-DF2": -0.43, "RPBE": 0.01, "ωB97M-V": -0.47}, {"member": "bare anatase TiO₂(101); Ti and O", "note": "Its own record lists a doubt. Its path starts after some of the surface's atoms have changed their bonds, whose barrier wasn't calculated.", "HSE06-D3(BJ)": -0.73, "rev-vdW-DF2": -0.62, "RPBE": -0.11, "ωB97M-V": -0.64}, {"member": "bare monoclinic HfO₂(-111); Hf and O", "note": "Its own record lists a doubt. Its path starts with one bond already parted, for which no saddle was located. On its path the gas has already split at other atoms by the path's start, at -1.18 eV in r²SCAN+rVV10, and the way on to the named cation is uphill. In its path's product the new halogen also bridges to a second cation, Hf98.", "r²SCAN+rVV10": -0.8, "HSE06-D3(BJ)": -0.77, "rev-vdW-DF2": -0.69, "RPBE": -0.2, "ωB97M-V": -0.66}, {"member": "bare monoclinic HfO₂(001); Hf and O", "note": "In its path's product the new halogen also bridges to a second cation, Hf83.", "r²SCAN+rVV10": -0.3, "HSE06-D3(BJ)": -0.31, "rev-vdW-DF2": -0.22, "RPBE": 0.19, "ωB97M-V": -0.3}, {"member": "bare rutile TiO₂(110); Ti and O", "note": "Its own record lists a doubt.", "r²SCAN+rVV10": -0.7, "HSE06-D3(BJ)": -0.7, "rev-vdW-DF2": -0.58, "RPBE": 0.07, "ωB97M-V": -0.55}, {"member": "bare tetragonal SrTiO₃(001), TiO₂-ended; Ti and O", "note": "Its own record lists a doubt. Its path starts after some of the surface's atoms have changed their bonds, whose barrier wasn't calculated.", "r²SCAN+rVV10": -0.91, "HSE06-D3(BJ)": -0.93, "rev-vdW-DF2": -0.81, "RPBE": -0.31, "ωB97M-V": -0.76}, {"member": "bare α-Al₂O₃(0001); Al and O", "note": "Its own record lists a doubt.", "r²SCAN+rVV10": -0.91, "HSE06-D3(BJ)": -0.92, "rev-vdW-DF2": -0.83, "RPBE": -0.46, "ωB97M-V": -0.8}]}, {"quantity": "the reaction energy, in eV", "methods_and_checks": ["Plane-wave PAW DFT on slabs in the DFT code, with no zero-point terms. A learned potential proposed the structures, r²SCAN+rVV10 converged them, and any other method is a single point on those. This sort of step hasn't been checked against measurements. Where 17 saddles from the same search were set against experiments, mostly for small molecules on silicon and metals, r²SCAN+rVV10's energy from the gas was off by 0.38 eV on average (70% of their mean size), and too low in 16. RPBE has no dispersion term, so can put a state that dispersion binds, as it does a large adsorbed molecule, far too high. The methods' agreement is therefore also counted without it."], "members": [{"member": "bare anatase TiO₂(001); Ti and O", "note": "Other bonds changed too, so its value isn't this step's. Its path starts after some of the surface's atoms have changed their bonds, whose barrier wasn't calculated."}, {"member": "bare anatase TiO₂(101); Ti and O", "note": "Other bonds changed too, so its value isn't this step's. Its path starts after some of the surface's atoms have changed their bonds, whose barrier wasn't calculated."}, {"member": "bare monoclinic HfO₂(-111); Hf and O", "note": "Other bonds changed too, so its value isn't this step's. On its path the gas has already split at other atoms by the path's start, at -1.18 eV in r²SCAN+rVV10, and the way on to the named cation is uphill. In its path's product the new halogen also bridges to a second cation, Hf98."}, {"member": "bare monoclinic HfO₂(001); Hf and O", "note": "Its path ends as *HfCl–Cl + H (on 1 O), where Cl99 is shared with Hf83. It's to the lowest product found, which is at another bond or site than the path. The path's own is -1.12 eV in r²SCAN+rVV10. The lowest product found is another form of *HfCl–Cl + H (on 1 O). ", "r²SCAN+rVV10": -1.79, "HSE06-D3(BJ)": -1.83, "rev-vdW-DF2": -1.51, "RPBE": -0.84, "ωB97M-V": -1.81}, {"member": "bare monoclinic ZrO₂(-111); Zr and O", "note": "Its own record lists a doubt. It's to the lowest product found, which is at another bond or site than the path. The path's own is -0.84 eV in r²SCAN+rVV10. The lowest product also has Zr83–Cl109 and Zr98–Cl109 formed, which its energy includes. ", "r²SCAN+rVV10": -1.0, "HSE06-D3(BJ)": -1.04, "rev-vdW-DF2": -0.75, "RPBE": 0.01, "ωB97M-V": -0.98}, {"member": "bare rutile TiO₂(110); Ti and O", "note": "Other bonds changed too, so its value isn't this step's."}, {"member": "bare tetragonal SrTiO₃(001), TiO₂-ended; Ti and O", "note": "Other bonds changed too, so its value isn't this step's. Its path starts after some of the surface's atoms have changed their bonds, whose barrier wasn't calculated."}, {"member": "bare α-Al₂O₃(0001); Al and O", "note": "Its own record lists a doubt. Its path ends as *AlCl–Cl + H (on 1 O).", "r²SCAN+rVV10": -0.37, "HSE06-D3(BJ)": -0.41, "rev-vdW-DF2": -0.26, "RPBE": 0.22, "ωB97M-V": -0.24}], "agreement": {"margin": 0.03, "all methods but RPBE": {"on_each_member's_sign": {"agree": 3, "disagree": 0}, "on_each_pair's_order": {"agree": 3, "disagree": 0}}, "all methods": {"on_each_member's_sign": {"agree": 1, "disagree": 1, "too_close_to_tell": 1}, "on_each_pair's_order": {"agree": 3, "disagree": 0}}, "HSE06-D3(BJ) against r²SCAN+rVV10": {"on_each_member's_sign": {"agree": 3, "disagree": 0}, "on_each_pair's_order": {"agree": 3, "disagree": 0}, "mean_difference": -0.04, "mean_absolute_difference_as_percent_of_the_mean_size": 3.8, "mean_absolute_difference_in_changes_between_members_as_percent_of_their_mean_size": 0.0}, "rev-vdW-DF2 against r²SCAN+rVV10": {"on_each_member's_sign": {"agree": 3, "disagree": 0}, "on_each_pair's_order": {"agree": 3, "disagree": 0}, "mean_difference": 0.213, "mean_absolute_difference_as_percent_of_the_mean_size": 20.3, "mean_absolute_difference_in_changes_between_members_as_percent_of_their_mean_size": 12.0}, "ωB97M-V against r²SCAN+rVV10": {"on_each_member's_sign": {"agree": 3, "disagree": 0}, "on_each_pair's_order": {"agree": 3, "disagree": 0}, "mean_difference": 0.0433, "mean_absolute_difference_as_percent_of_the_mean_size": 5.4, "mean_absolute_difference_in_changes_between_members_as_percent_of_their_mean_size": 10.6}, "RPBE against r²SCAN+rVV10": {"on_each_member's_sign": {"agree": 1, "disagree": 1, "too_close_to_tell": 1}, "on_each_pair's_order": {"agree": 3, "disagree": 0}, "mean_difference": 0.85, "mean_absolute_difference_as_percent_of_the_mean_size": 80.7, "mean_absolute_difference_in_changes_between_members_as_percent_of_their_mean_size": 29.6}}}]}